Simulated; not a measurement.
{"formula": "Y3NbN4", "space_group": "Cmmm", "property": "orbital make-up of the electronic states", "method": {"name": "r²SCAN, with Löwdin's projections of the states", "program": "our DFT code", "known_error": "In our tests on 61 crystals, our DFT code and VASP agreed within 0.05 eV on a centre and 1 point on a share nine times in ten, but another choice of orbitals often changes a share by 10 to 60% of itself, and typically moves a centre by 0.1 eV, or by 0.3 for an early metal's d and 0.7 for a metal's p."}, "notes": ["Our DFT code projects the states on free atoms' orbitals, made orthogonal by Löwdin's method, and our own script averages over energy, so counts and shares are approximate.", "A shell's centre is the mean energy of the middle 80% of its filled states, over all its element's atoms, and its marks are the means around their 10% and 90% points. Its count includes its share of the bonds, so a formally empty shell has one too.", "What a shell has below the lowest energy that is counted, as in the 2s bands of N, O and F, is left out, so its count can be short.", "Energies are from the Fermi level, and states are counted down to −12 eV. A shell may have gaps between its marks, so its centre is a mean and needn't be a level. Weight in a distant band can pull a mark far out, and the centre too.", "Densities of states are of both spins, and are converged to about 5%, except beside narrow peaks and in dips. Those at the Fermi level are averaged over about 0.1 eV, so beside a steep edge they take in its tail.", "The rest of the states lies in shells that aren't named, such as most elements' outer s, or in no orbital, as between the atoms. Most metals' empty p shells aren't projected on, so their neighbours' counts and shares take in part of that weight.", "The d shell of Y is wide enough to take in part of the neighbours' states, so its weight in the filled states and at the Fermi level can be too high."], "values": {"filled_shells": {"Y 4d": {"electrons_per_atom": 1.6, "centre_eV": -3.86, "lower_mark_eV": -5.6, "upper_mark_eV": -1.1}, "Nb 4d": {"electrons_per_atom": 3.2, "centre_eV": -3.84, "lower_mark_eV": -5.6, "upper_mark_eV": -0.4}, "N 2p": {"electrons_per_atom": 4.1, "centre_eV": -4.1, "lower_mark_eV": -5.5, "upper_mark_eV": -2.8}}, "states_at_the_fermi_level_per_eV_per_atom": 0.23, "mean_states_per_eV_per_atom_in_ranges_from_the_fermi_level": {"−1.5 to 0 eV": 0.15, "−0.3 to 0 eV": 0.23, "0 to 0.3 eV": 0.26, "0 to 1.5 eV": 0.36}, "shares_at_the_fermi_level_percent": {"Nb 4d": 45, "Y 4d": 30, "N 2p": 22, "the rest": 3}, "states_at_the_fermi_level_per_eV_per_atom_of_its_element": {"Y 4d": 0.19, "Nb 4d": 0.84, "N 2p": 0.1}}, "structure": {"cell": {"a": 6.735, "b": 9.461, "c": 3.343}, "sites": [["Y", "2a", 0, 0, 0], ["Y", "4f", 0.25, 0.25, 0.5], ["Nb", "2b", 0.5, 0, 0], ["N", "4h", 0.2672, 0, 0.5], ["N", "4i", 0, 0.2633, 0]], "relaxed_in": "r²SCAN", "starting_structure": "a calculated one from the Alexandria database"}, "ground_state": {"method": "r²SCAN", "program": "our DFT code", "energy_above_hull_meV_per_atom": 72, "magnetic_order": "none"}, "notes_on_the_results": {"notes": ["Within 1.5 eV of the Fermi level the density of states, per eV and atom and averaged over about 0.1 eV, is highest (0.47) at +1.00 eV. Within 1.5 eV of the Fermi level it is lowest (0.064) at the lower end of that range."]}, "run_times": {"this_property": ["Our DFT code, r²SCAN single point with density of states (8 atoms, 539 k-points, 2,880-point k-mesh for the density of states): 14 s on 16 vCPUs (AMD EPYC)."]}}